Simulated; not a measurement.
{"formula": "BaRhIrSb2", "space_group": "I-4m2", "property": "Mössbauer parameters", "of": {"nucleus": "193Ir"}, "method": {"name": "r²SCAN+rVV10", "program": "dft", "known_error": "These runs use's own PAW data, which differ from the ground state's."}, "notes": ["Spin–orbit coupling is left out, which can move the gradients at and beside Ir and Sb. In our tests it moved some heavy elements' by next to nothing, and Bi's in Bi₂Se₃ by over half."], "values": {"sites": {"Ir": {"isomer_shift_mm_per_s": -0.81, "quadrupole_splitting_mm_per_s": 0.3, "Vzz_1e21_V_per_m2": 1.97, "asymmetry": 0, "Vzz_axis": "along c"}}}, "structure": {"cell": {"a": 4.228, "c": 13.704}, "sites": [["Ba", "2a", 0, 0, 0], ["Rh", "2c", 0, 0.5, 0.25], ["Ir", "2d", 0, 0.5, 0.75], ["Sb", "4e", 0, 0, 0.36]], "relaxed_in": "r²SCAN+rVV10", "starting_structure": "a calculated one from the Alexandria database"}, "ground_state": {"method": "r²SCAN+rVV10", "program": "dft", "energy_above_hull_meV_per_atom": 58, "magnetic_order": "none"}, "notes_on_the_results": {"notes": ["The parameters are for atoms at rest. Velocities are for the γ ray of 73 keV. The splitting has the sign of eQVzz, for the ground level's tabulated quadrupole moment Q of +751 mb (Stone, IAEA, INDC(NDS)-0833, 2021).", "At Ir, a coarser mesh of k-points changes the quadrupole splitting by 0.02 mm/s.", "By Löwdin's projections in the DFT code, Ir's d orbitals hold 8.17 electrons, and dxy + dx²−y² − (dxz + dyz)/2 − dz² is −0.12, with z along the axis of Vzz. These counts move charge from anions to cations, so they compare only between sites with like neighbours, and to about 0.03 electron. A positive imbalance makes Vzz more positive, but uneven p orbitals, which aren't counted, often outweigh it.", "The isomer shift is against Ir metal, from the density at the nucleus by a straight line that is fitted to the measured shifts of 7 sites. So few sites make the known error itself unsure, and five of them are complex ions, which we calculated in salts of our own choice."]}, "run_times": {"this_property": ["r²SCAN+rVV10 single point with electric field gradients (5 atoms, 3,200 k-points): 2.0 min on 4 vCPUs (Intel Xeon).", "r²SCAN+rVV10 single point with electric field gradients on a coarser k-mesh as a check (5 atoms, 1,728 k-points): 31 s on 4 vCPUs (Intel Xeon).", "r²SCAN+rVV10 single point (5 atoms, 800 k-points): 23 s on 4 vCPUs (AMD EPYC).", "Together these used 12 vCPU-minutes."]}}